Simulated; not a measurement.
{"formula": "AgIrS2", "space_group": "R-3m", "property": "refractive index and optical absorption", "method": {"name": "r²SCAN by independent particles, moved to HSE06's gap, without excitons, local fields, phonons or spin–orbit coupling", "program": "dft", "known_error": "In our tests on 54 crystals with direct gaps over 1.2 eV, it missed the refractive index measured below the gap by 3% on average, while Abbe numbers were about a quarter too high, and absorption near the edge was often only half the measured."}, "notes": ["The onsets share the error of HSE06's gap. In our tests on nine compounds of Pd, Pt or Ir without moments, none an oxide, fluoride or chloride, HSE06 missed the measured gap by 0.3 eV on average, either way.", "Coordinates of k are in the reciprocal axes of the conventional cell.", "The remaining notes are on the crystal's structure and ground state.", "r²SCAN puts Cu's and Ag's filled d levels too high, so such a compound's gap is typically 0.6 to 1.1 eV too narrow, and can close."], "structure": {"cell": {"a": 3.571, "c": 21.307}, "sites": [["Ag", "3a", 0, 0, 0], ["Ir", "3b", 0, 0, 0.5], ["S", "6c", 0, 0, 0.1117]], "relaxed_in": "r²SCAN", "starting_structure": "a calculated one from the Alexandria database"}, "values": {"refractive_index_at_long_wavelengths": 3.09, "electronic_permittivity": 9.53, "refractive_index_at_589_nm": 3.74, "refractive_index_at_589_nm_by_polarisation": {"across c": 3.59, "along c": 4.03}, "birefringence_at_long_wavelengths": 0.02, "birefringence_at_589_nm": 0.433, "abbe_number": null, "onset_of_direct_absorption_at_1_per_μm_eV": 2.14, "onset_above_band_gap_eV": 0.3, "onset_of_direct_absorption_at_10_per_μm_eV": 2.39, "direct_absorption_at_589_nm_per_μm": 0, "efficiency_of_an_ideal_solar_cell_0.5_μm_thick_by_direct_absorption_percent": 16.3}, "ground_state": {"method": "r²SCAN", "program": "dft", "energy_above_hull_meV_per_atom": 0, "magnetic_order": "none"}, "notes_on_the_results": {"notes": ["Every transition is moved up by 0.81 eV, which makes the least direct gap 2.14 eV, as in HSE06. The band gap in HSE06 is 1.84 eV, and without phonons nothing is absorbed between the two.", "The transition across r²SCAN's least direct gap, at a point near k = (0, 0.27, 0.96), is allowed: its Kane energy 2|p|²/m is 1.22 eV, as a mean over polarisations (0.38 across c and 2.9 along c).", "The polarisations' onsets lie close together: their spread, from where one reaches 1 per μm to where all do, is 0.02 eV.", "Up to 9 eV, the mean ε₂, smoothed by 0.1 eV, has a peak of 12 at 4.2 eV.", "The mean index rises by 0.5518 from 656 to 486 nm, for an Abbe number of 5.0, which doesn't count, since the crystal absorbs at or near those wavelengths.", "Sunlight (AM1.5G) offers 18.6 mA/cm² above the band gap of 1.84 eV, of which a film 500 nm thick on a mirror, with no reflection at its front, absorbs 11.6 by direct transitions. With only the radiative loss of a perfect absorber with that gap, a film's efficiency would be 16.3%. With so indirect a gap a real film also absorbs with a phonon's help, as silicon does, and could be far more efficient."]}, "run_times": {"this_property": ["HSE06 single point with band energies (4 atoms, 256 k-points, bands at 6 k-points): 11 s on 16 vCPUs (AMD EPYC).", "r²SCAN single point with independent-particle optics (4 atoms, 256 k-points, 45 bands, k·p interpolation between the k-points): 20 s on 4 vCPUs (AMD EPYC).", "r²SCAN single point with independent-particle optics (4 atoms, 256 k-points, 1 k-point for the optics, 12 empty bands): 6 s on 4 vCPUs (AMD EPYC).", "Together these used 4.7 vCPU-minutes."]}}